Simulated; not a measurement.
{"formula": "GaTaO4", "space_group": "Pna2_1", "property": "effective masses", "method": {"name": "r²SCAN without spin–orbit coupling or phonons, as the bare bands' conductivity masses, averaged over each edge's carriers at 300 K", "program": "The DFT code and BoltzTraP2 26.3.1", "known_error": "We have no test on bands as narrow as its holes', whose masses depend strongly on the functional, and whose real carriers often hop as small polarons, while in our tests the electrons' masses of 12 semiconductors were 8% off HSE06's."}, "notes": ["A carrier's mass is the harmonic mean over directions.", "The distance to the next band is the least at one k-point, among the states within 0.1 eV of the edge.", "Spin–orbit coupling on its heavy atoms can change the masses markedly.", "Coordinates of k are in the reciprocal axes of the conventional cell.", "The remaining notes are on the crystal's structure and ground state.", "In a wide-gap oxide of Ti, V, Nb, Ta, Mo or W, the gap in r²SCAN is typically 0 to 15% below the measured edge of absorption, by our tests."], "caution": "The crystal's structure or ground state is in some doubt; see the notes after the results.", "values": {"electron_mass_mₑ": 1.4, "electron_masses_by_direction_mₑ": {"along c": 0.78, "along a": 1.4, "along b": 8.1}, "electron_density_of_states_mass_mₑ": 4.2, "effective_density_of_conduction_states_at_300_K_per_cm3": 2.2e+20, "conduction_bottom_at": "near k = (0, 0.3, 0.44)", "distance_to_the_next_conduction_band_eV": 0.0, "hole_mass_mₑ": 4.9, "hole_masses_by_direction_mₑ": {"along b": 2.7, "along a": 7.7, "along c": 8.9}, "hole_density_of_states_mass_mₑ": 8.0, "effective_density_of_valence_states_at_300_K_per_cm3": 5.7e+20, "valence_top_at": "Γ", "distance_to_the_next_valence_band_eV": 0.0}, "structure": {"cell": {"a": 5.57, "b": 9.259, "c": 4.956}, "sites": [["Ga", "4a", 0.0677, 0.1208, 0], ["Ta", "4a", 0.0834, 0.6273, 0.0176], ["O", "4a", 0.1222, 0.2372, 0.3297], ["O", "4a", 0.1371, 0.5089, 0.675], ["O", "4a", 0.1389, 0.0131, 0.6716], ["O", "4a", 0.1463, 0.7412, 0.3314]], "relaxed_in": "r²SCAN", "starting_structure": "a calculated one from the Materials Project"}, "ground_state": {"method": "r²SCAN", "program": "dft", "energy_above_hull_meV_per_atom": 32, "magnetic_order": "none"}, "notes_on_the_results": {"notes": ["The remaining notes are on the crystal's structure and ground state.", "The crystal lies 32 meV per atom above another structure of this formula, one built by analogy with a form of InTaO₄, in space group P2/c."]}, "run_times": {"this_property": ["r²SCAN single point with band energies, 6 runs (24 atoms, 36 k-points): from 12 s (bands at 50 k-points) to 54 s (bands at 320 k-points) on 16 vCPUs (AMD EPYC), summing to 4.1 min.", "r²SCAN single point with band energies (24 atoms, 36 k-points, bands at 2 k-points): 12 s on 4 vCPUs (AMD EPYC).", "BoltzTraP2, band interpolation and Boltzmann transport (24 atoms, 10 bands, 792 irreducible k-points): 24 s on 4 vCPUs (AMD EPYC).", "Together these used 67 vCPU-minutes."]}}